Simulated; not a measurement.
{"formula": "Nb3Ni3C", "space_group": "Fd-3m", "property": "electron–phonon coupling and superconductivity", "method": {"name": "An attempt at harmonic phonons and their coupling to the electrons by linear response in r²SCAN, without spin–orbit coupling, and then at the isotropic Eliashberg equations, with an assumed μ* of 0.13, the conventional value (arXiv:cond-mat/9604124), which we take at the phonons' root mean square energy", "program": "dft", "known_error": "In our tests on 39 superconductors it gave 0.3 to 5.5 times the measured transition temperature, and typically 1.3 times, on 20 its λ was typically 1.5 times the value inferred from experiment, and a few metals that hardly superconduct, or don't, got transitions of up to 12 K."}, "notes": ["In our test, V and two compounds of Ni got three to five times their measured transitions, and other crystals that are rich in V, Cr or Ni may too."], "caution": "Some of these results are doubtful; see the notes after them.", "values": {"electron_phonon_coupling_lambda": null, "superconducting_temperature_K": null}, "structure": {"origin_choice": 2, "cell": {"a": 11.315}, "sites": [["Nb", "48f", 0.4289, 0.125, 0.125], ["Ni", "16c", 0, 0, 0], ["Ni", "32e", 0.2056, 0.2056, 0.2056], ["C", "16d", 0.5, 0.5, 0.5]], "relaxed_in": "r²SCAN", "starting_structure": "a calculated one from the Materials Project"}, "ground_state": {"method": "r²SCAN", "program": "dft", "energy_above_hull_meV_per_atom": 87, "magnetic_order": "ferromagnetic"}, "notes_on_the_results": {"notes": ["No value is given. The ground state has moments, which a run in PBEsol didn't keep, and this calculation is of the crystal without them.", "The run's numbers follow all the same. They may be far off.", "The DFT code relaxed the crystal again in r²SCAN, where its volume is 0.2% smaller. Linear response gave its harmonic phonons and their coupling to the electrons, on a mesh that stands for a supercell 11 Å wide. The electrons' smearing of 0.4 eV, with which the phonons were calculated, can hide a weak charge-density wave. For the sums over the Fermi surface, the phonons and their coupling were interpolated onto a much denser mesh.", "Coupling: λ = 1.29, with 1.45 states per eV per atom at r²SCAN's Fermi level. The density of states is averaged over much less than 0.1 eV, and a mean over that range differs from it. The phonons that couple have a logarithmic mean of 13.9 meV and a root mean square of 19.2 meV, so λ⟨ω²⟩ = 473 meV². That product goes inversely as the mass of the atoms that move, so it weighs light atoms most, and compares the strength of scattering only between crystals of like masses. The highest phonon is 83.0 meV.", "Phonons under 13.2 meV give half of λ. By wavevector, the 49% of the zone that couples most strongly gives half. The three lowest of the 84 branches give 17%. By the atoms that move, Nb gives 0.83, Ni gives 0.42 and C gives 0.03.", "Transition: the isotropic Eliashberg equations give 14.3 K with an assumed repulsion of μ* = 0.13 at the phonons' root mean square energy, 16.4 K with 0.10 and 12.3 K with 0.16. McMillan's formula gives 14.0 K, and Allen and Dynes's 15.4 K.", "The anisotropic equations, which let the gap vary over the Fermi surface as it can in a clean crystal, and follow the density of states away from the Fermi level, give 16.7 K. At a quarter of that temperature, the middle 90% of the states at the Fermi level have gaps of 2.66 to 3.59 meV, a spread of 31% of their mean.", "The coupling makes the electrons 1 + λ = 2.29 times as heavy, and with that their heat capacity over the temperature is γ = 54.82 mJ/(mol K²) per formula unit. The bands alone give a plasma energy of E = 2.4 eV and a Fermi speed of v = 0.14 × 10⁶ m/s, in the mean over directions. Without defects, the London penetration depth is then ħc√(1 + λ)/E = 124 nm. Mitrović's fit gives a superconducting gap of Δ = 2.54 meV for the isotropic transition, and so a coherence length of ħv/(πΔ(1 + λ)) = 5.08 nm.", "With an eighth of the points on the mesh for the Fermi surface, λ comes out within 1%, and the transition 0.1 K lower. The density of states on the mesh for the Fermi surface is 9% below the converged one, so λ is probably about as much too low. The figure that is given for the states at the Fermi level is the converged one, and not the mesh's. There were 2 runs, in which the phonons' mesh, the k-points and the Fermi surface's mesh stood for supercells of the following widths. At 11, 34 and 90 Å, the Fermi surface wasn't well resolved, and λ was 1.28. The run at 11, 34 and 136 Å gave this result. The phonons' own mesh wasn't refined. At q = (0.5, 0.5, 0.5) in the reciprocal axes of the cell that is given, where a distortion would double the primitive cell, the phonons are merely interpolated, so an instability there could be missed.", "The Fermi level lies on a narrow peak, where the density of states is 34% above its mean over about 0.2 eV either way. The smeared phonons don't feel that peak, and scattering would wash it out, so λ may be too high. Spin fluctuations are left out, and if they are strong here they would lower the transition, or remove it.", "The remaining notes are on the crystal's structure and ground state.", "DFT often gives a metal weak moments that the real one lacks, so this one's may not be real."]}, "run_times": {"this_property": ["r²SCAN single point (28 atoms, 3×3×3 k-mesh): 10 s on 4 vCPUs (AMD EPYC).", "r²SCAN single point (28 atoms, 7×7×7 k-mesh): 13 s on 16 vCPUs (AMD EPYC).", "r²SCAN relaxation (28 atoms, 5×5×5 k-mesh, 6 steps): 16 s on 16 vCPUs (AMD EPYC).", "r²SCAN DFPT electron–phonon coupling with its ground state, Boltzmann resistivity and Eliashberg equations, 2 runs (28 atoms, 108 k-points, 4-point q-mesh): 1.8 h (2,048-point fine k- and q-mesh) and 2.6 h (6,912-point fine k- and q-mesh) on 60 vCPUs (Intel Xeon).", "Together these used 266 vCPU-hours."]}}